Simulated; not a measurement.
{"formula": "Sb2Se3", "space_group": "Fdd2", "property": "Seebeck coefficient against doping and temperature", "of": {"carriers": "holes"}, "method": {"name": "Boltzmann equation at a constant relaxation time, on r²SCAN's bands with spin–orbit coupling and without rVV10", "program": "The DFT code and BoltzTraP2 26.3.1", "known_error": "In our tests on 18 doped crystals with gaps under 1 eV in r²SCAN, it missed 76 measured coefficients by 24 μV/K in the median, and nine in ten by under 100."}, "notes": ["BoltzTraP2 interpolated the bands from 490 k-points that symmetry leaves distinct, and misses further points near the edges by about 5 meV.", "The undoped values hang on the gap, and the coefficient above all on the assumption that electrons and holes have the same relaxation time. At 300 K they hold only for a perfect crystal, since a real one's defects can outnumber so few carriers.", "Each mass is that of one parabolic band with as many holes and the same conductivity or Seebeck coefficient. Those are of the holes alone, and count the undoped crystal's own among them.", "The values without an axis are for grains of all orientations side by side.", "While one sign of carrier conducts, the coefficient depends on how the relaxation time changes with energy, and not on its length. The second set of values has scattering in proportion to the density of states, which in doped crystals missed measurements by more, nearly always falling short, and sometimes had the wrong sign.", "Doping only moves the Fermi level in the static crystal's bands, which is crude at 10²¹ per cm³. Phonon drag and polarons are left out, and whether the crystal can be so doped or so heated isn't calculated.", "The remaining notes are on the crystal's structure and ground state.", "The ground state's two gaps alone don't show whether spin–orbit coupling has inverted the bands.", "With spin–orbit coupling a gap in r²SCAN+rVV10 is usually too narrow, unless the bands are inverted, so it needn't be nearer the real one than the gap without."], "caution": "Some of these results are doubtful; see the notes after them.", "values": {"net_doping_per_cm3": [1e+18, 1e+19, 1e+20, 1e+21], "seebeck_coefficient_microvolt_per_K": {"300 K": [352, 189, 97, 50], "600 K": [41, 271, 194, 88], "900 K": [-22, 59, 236, 113]}, "seebeck_coefficient_with_scattering_by_density_of_states_microvolt_per_K": {"300 K": [248, 101, -15, 15], "600 K": [-69, 100, 46, 12], "900 K": [-67, -43, 64, 15]}, "seebeck_coefficient_by_axis_microvolt_per_K": {"a": {"300 K": [367, 209, 137, 56], "600 K": [-1, 302, 235, 99], "900 K": [-89, 5, 262, 128]}, "b": {"300 K": [349, 186, 89, 50], "600 K": [39, 262, 186, 86], "900 K": [-16, 60, 228, 109]}, "c": {"300 K": [364, 199, 115, 44], "600 K": [145, 311, 207, 82], "900 K": [100, 171, 255, 116]}}, "conductivity_over_relaxation_time_1e18_per_ohm_m_s": {"300 K": [0.19, 1.7, 11, 62], "600 K": [0.71, 1.3, 8.7, 56], "900 K": [2.8, 2.8, 7.3, 49]}, "conductivity_over_relaxation_time_by_axis_1e18_per_ohm_m_s": {"a": {"300 K": [0.05, 0.47, 4.0, 35], "600 K": [0.28, 0.47, 3.8, 32], "900 K": [1.5, 1.4, 3.5, 28]}, "b": {"300 K": [0.47, 4.2, 25, 130], "600 K": [1.7, 3.0, 20, 120], "900 K": [6.3, 6.4, 16, 100]}, "c": {"300 K": [0.04, 0.37, 2.7, 18], "600 K": [0.14, 0.3, 2.3, 16], "900 K": [0.55, 0.6, 1.9, 14]}}, "undoped_seebeck_coefficient_microvolt_per_K": {"300 K": -24, "600 K": -17, "900 K": -31}, "undoped_seebeck_coefficient_with_scattering_by_density_of_states_microvolt_per_K": {"300 K": -159, "600 K": -93, "900 K": -70}, "undoped_seebeck_coefficient_by_axis_microvolt_per_K": {"a": {"300 K": -55, "600 K": -68, "900 K": -99}, "b": {"300 K": -25, "600 K": -17, "900 K": -25}, "c": {"300 K": 39, "600 K": 89, "900 K": 91}}, "undoped_conductivity_over_relaxation_time_1e18_per_ohm_m_s": {"300 K": 0.038, "600 K": 0.71, "900 K": 2.8}, "undoped_conductivity_over_relaxation_time_by_axis_1e18_per_ohm_m_s": {"a": {"300 K": 0.011, "600 K": 0.28, "900 K": 1.5}, "b": {"300 K": 0.094, "600 K": 1.7, "900 K": 6.3}, "c": {"300 K": 0.0074, "600 K": 0.14, "900 K": 0.55}}, "undoped_carriers_of_each_sign_per_cm3": {"300 K": 9.1e+16, "600 K": 2.7e+18, "900 K": 1.5e+19}, "fermi_level_below_the_valence_band_top_eV": {"300 K": [-0.04, 0.04, 0.14, 0.31], "600 K": [-0.1, -0.04, 0.1, 0.29], "900 K": [-0.13, -0.1, 0.03, 0.26]}, "conductivity_mass_in_electron_masses": {"300 K": [0.15, 0.17, 0.27, 0.45], "600 K": [0.25, 0.26, 0.32, 0.5], "900 K": [0.37, 0.37, 0.41, 0.58]}, "seebeck_mass_in_electron_masses": {"300 K": [0.36, 0.4, 0.75, 1.7], "600 K": [0.69, 0.72, 0.99, 1.5], "900 K": [1.1, 1.1, 1.2, 1.4]}, "highest_power_factor_over_relaxation_time_1e10_W_per_m_K2_s": {"300 K": 19, "600 K": 49, "900 K": 70}, "doping_at_that_power_factor_per_cm3": {"300 K": 5e+20, "600 K": 5e+20, "900 K": 6e+20}, "seebeck_coefficient_at_that_power_factor_microvolt_per_K": {"300 K": 73, "600 K": 120, "900 K": 150}, "with_a_coefficient_of_at_least_100_microvolt_per_K": {"highest_power_factor_over_relaxation_time_1e10_W_per_m_K2_s": {"300 K": 9.1}, "doping_at_that_power_factor_per_cm3": {"300 K": 8e+19}, "seebeck_coefficient_at_that_power_factor_microvolt_per_K": {"300 K": 100}}, "gap_of_these_bands_eV": 0.18}, "structure": {"cell": {"a": 12.58, "b": 13.102, "c": 6.902}, "sites": [["Sb", "16b", 0.1213, 0.1967, 0], ["Se", "8a", 0, 0, 0.0743], ["Se", "16b", 0.0502, 0.1352, 0.6148]], "relaxed_in": "r²SCAN+rVV10", "starting_structure": "a calculated one from the Alexandria database"}, "ground_state": {"method": "r²SCAN+rVV10", "program": "dft", "energy_above_hull_meV_per_atom": 107, "magnetic_order": "none"}, "notes_on_the_results": {"notes": ["The undoped crystal's own electrons and holes change the coefficient by 10 μV/K or more up to 10¹⁸ per cm³ at 300 K, up to 10¹⁹ at 600 K and up to 10²⁰ at 900 K, and the second set's often at heavier doping and lower temperature too. Those values, of which some even have their sign reversed, hang on the gap, and on giving electrons and holes the same relaxation time. r²SCAN usually makes a gap too narrow. HSE06 gives these bands a gap of 0.39 eV.", "The bands have a gap of 0.18 eV, against a gap of 0.32 eV without spin–orbit coupling.", "Within 0.3 eV of their top, the valence bands have maxima at a point near k = (0, 0.86, 0) (2 valleys, in one spin–orbit branch), at a point near k = (0, 0.86, 0) (2 valleys, in one spin–orbit branch, 0.03 eV lower), at a point near k = (0.14, 0, 0.44) (2 valleys, in one spin–orbit branch, 0.17 eV lower) and at a point near k = (0, 0, 0.47) (2 valleys, in one spin–orbit branch, 0.17 eV lower). Here k is in the reciprocal axes of the conventional cell. Valleys with a barrier of under 15 meV between them count as one. Where the coupling parts the spins, a valley that is named for a point may lie beside it.", "The highest power factor is sought among the dopings of 10¹⁷ to 10²¹ per cm³ that give the coefficient the carriers' own sign, and leave the Fermi level within 0.5 eV of the gap. At 300 K its coefficient is under 100 μV/K in size, so the carriers' own conduction of heat would leave a poor thermoelectric.", "The remaining notes are on the crystal's structure and ground state.", "The crystal lies 107 meV per atom above another structure of this formula, a measured one (COD 1537807) in space group Pnma, whose strongest bonds, judged by their lengths, form chains.", "In r²SCAN+rVV10, a gap as narrow as this crystal's is often half the real one, or less."]}, "run_times": {"this_property": ["r²SCAN single point, 2 runs (10 atoms): 10 s (32 k-points) and 27 s (160 k-points) on 4 vCPUs (AMD EPYC).", "r²SCAN single point with band energies, 2 runs (10 atoms, 96 k-points): 14 s (bands at 67 k-points) and 24 s (bands at 96 k-points) on 16 vCPUs (AMD EPYC).", "r²SCAN single point with band energies, 3 runs (10 atoms, 96 k-points): from 28 s (bands at 29 k-points) to 34 s (bands at 51 k-points) on 4 vCPUs (AMD EPYC), summing to 91 s.", "r²SCAN+SOC single point with band energies, 4 runs (10 atoms, 96 k-points): from 32 s (bands at 37 k-points) to 3.1 min (bands at 222 k-points) on 16 vCPUs (Intel Xeon), summing to 7.5 min.", "BoltzTraP2, band interpolation and Boltzmann transport (10 atoms, 14 bands, 490 irreducible k-points): 27 s on 4 vCPUs (AMD EPYC).", "BoltzTraP2, band interpolation and search for valleys (10 atoms, 14 bands, 490 irreducible k-points): 24 s on 4 vCPUs (AMD EPYC).", "Together these used 2.4 vCPU-hours."]}}